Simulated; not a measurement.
{"material": "amorphous In₇₁Ge₂₉ oxide", "nominal_atomic_percent": {"Ge": 10.96, "In": 26.84, "O": 62.19}, "how_its_cells_were_made": "The learned potential PET-MAD-S 1.6 cooled 6 melts of about 100 atoms (starting temperature 3400 to 3800 K) at 76 to 83 K/ps, with its pressure corrected to DFT's, to 45% of their starting temperature, and then to 300 K in a few ps. VASP, in r²SCAN+rVV10 without spin, then relaxed each glass's atoms and volume at 0 K. Springs kept the hot anions from pairing. So fast a quench leaves more disorder than a real glass has, and the composition may really crystallise or unmix.", "cell": "Number 2 of 6. One cell's values scatter about the glass's.", "atoms_in_the_cell": {"Ge": 11, "In": 28, "O": 64}, "structure": {"method": "A learned potential's quench, last relaxed in r²SCAN+rVV10 by our DFT code.", "cubic_cell_side_angstrom": 11.204, "positions_angstrom": {"Ge": [[0.53, 2.82, 7.04], [3.0, 6.7, 7.11], [2.49, 10.69, 9.26], [5.2, 11.04, 3.67], [2.26, 0.61, 6.03], [6.77, 0.01, 8.46], [3.24, 7.88, 1.17], [0.43, 3.16, 10.42], [6.38, 3.26, 9.26], [6.17, 5.57, 0.11], [6.01, 4.78, 4.72]], "In": [[9.48, 8.73, 0.29], [9.06, 2.72, 4.03], [10.8, 5.64, 7.91], [6.56, 8.22, 5.48], [8.46, 5.68, 2.87], [10.38, 11.17, 9.0], [8.65, 10.98, 5.96], [8.9, 2.85, 7.63], [7.94, 0.09, 1.92], [8.5, 2.95, 0.36], [5.76, 2.49, 2.22], [6.03, 8.3, 2.02], [3.29, 5.24, 9.73], [3.02, 3.56, 5.68], [3.49, 4.93, 2.34], [0.62, 3.52, 2.78], [10.92, 0.79, 1.13], [3.57, 0.07, 1.3], [8.99, 8.35, 7.82], [0.36, 6.74, 1.47], [9.17, 8.82, 3.48], [3.95, 2.49, 10.65], [1.08, 9.97, 3.12], [0.6, 8.94, 6.18], [6.74, 5.88, 7.69], [5.26, 8.39, 9.35], [5.92, 1.82, 6.27], [1.28, 7.97, 9.5]], "O": [[3.52, 10.91, 3.39], [7.79, 9.25, 1.47], [8.19, 3.03, 9.56], [3.85, 2.22, 1.49], [10.67, 3.34, 0.71], [10.39, 9.96, 1.8], [9.0, 0.84, 0.3], [2.53, 8.3, 6.69], [2.5, 3.65, 3.68], [6.68, 8.04, 7.72], [2.02, 3.52, 7.56], [1.58, 10.5, 5.15], [1.56, 0.11, 1.66], [8.8, 6.25, 7.82], [3.78, 1.41, 5.93], [6.14, 2.68, 11.06], [5.92, 1.33, 4.21], [7.83, 2.33, 2.3], [3.28, 9.12, 9.22], [2.71, 7.03, 10.93], [2.02, 0.22, 7.74], [1.73, 8.27, 1.97], [7.34, 7.36, 3.49], [8.56, 10.82, 3.86], [11.09, 7.7, 7.77], [10.65, 1.67, 7.75], [10.29, 10.17, 7.05], [5.91, 6.24, 5.7], [9.22, 9.43, 9.59], [4.54, 3.63, 9.04], [10.5, 4.02, 6.53], [6.05, 7.33, 11.18], [8.31, 1.89, 5.79], [6.52, 10.88, 6.69], [8.52, 8.76, 5.71], [5.41, 4.48, 3.07], [0.34, 1.39, 10.31], [1.83, 6.13, 8.44], [6.93, 3.75, 7.5], [1.51, 5.14, 1.74], [5.79, 0.17, 1.95], [3.01, 5.65, 5.76], [4.29, 9.26, 0.93], [3.35, 0.5, 10.38], [5.11, 3.64, 5.66], [7.7, 4.44, 4.48], [10.96, 7.35, 10.79], [10.82, 4.05, 9.19], [4.53, 4.93, 0.38], [6.16, 10.2, 9.68], [10.07, 4.48, 3.37], [1.16, 1.97, 5.59], [6.57, 5.13, 9.67], [11.13, 8.6, 4.24], [5.76, 9.4, 3.98], [9.66, 7.21, 2.04], [4.41, 6.57, 8.3], [7.54, 4.98, 1.06], [4.24, 6.97, 2.29], [10.72, 1.76, 3.06], [2.12, 3.64, 10.59], [5.9, 1.58, 8.45], [8.43, 0.54, 8.25], [0.91, 10.05, 9.75]]}}, "density": {"method": "The volume that VASP's r²SCAN+rVV10 gave after the learned potential's quench.", "known_error": "It was 4% from the measured density (root mean square) in 45 oxide glasses and dense films.", "g_per_cm3": 5.95}, "thermal_conductivity": {"method": "Calculated by the harmonic theory of Allen and Feldman, in r²SCAN+rVV10 without spin, by our plane-wave PAW DFT code. That relaxed the cell's atoms again at its volume, to 0.003 eV/Å, and found its force constants by perturbation theory, at 500 eV and Γ. They were interpolated to 4×4×4 wavevectors, with the long-ranged forces of the Born charges. A mode's diffusivity sums its couplings to the others by the heat flux, and we gave that sum's delta function a Gaussian's standard deviation of 1 meV, which is four spacings of the lower half of the modes. The modes have Bose–Einstein statistics, and the structure is frozen at every temperature. Anharmonicity, the long free paths of sound waves, any electrons' heat and a film's interfaces are left out.", "known_error": "It usually reads low, and it failed its check on films. For about 55 bulk oxide glasses at room temperature, it gave a median 0.8 of the measured value, and 0.65 to 1.1 for eight in ten. About a quarter of those were measured as diffusivities, which we multiplied by our own heat capacities. For 19 oxide and nitride films the median was 0.8 too, but that range was 0.5 to 1.6, and it predicted the changes between one laboratory's films no better than assuming none. In–Zn and In–Ga–Zn oxides read 0.45 to 0.75, and no oxide of Hf or Zr could be checked. Other temperatures are nearly unchecked, and the cold values can be much lower still, as Si₃N₄'s was at 100 K.", "at_300_k_w_per_m_k": 0.669, "along_x_y_and_z_at_300_k_w_per_m_k": [0.675, 0.72, 0.611], "by_temperature_w_per_m_k": {"100 K": 0.396, "150 K": 0.509, "200 K": 0.584, "250 K": 0.634, "300 K": 0.669, "400 K": 0.711, "500 K": 0.733, "600 K": 0.747}}, "dielectric_response": {"method": "Perturbation theory in r²SCAN+rVV10 by our DFT code, on a shifted 2×2×2 mesh, with the ions' part from the harmonic modes at Γ. One soft mode can dominate that part in a cell.", "known_error": "These weren't themselves checked against measurements. In 356 oxide cells both constants were a median 2% above those of a method in VASP, whose static constant erred by about 25% against measured oxides. That one was 1.6 to 1.8 times too high for five of nine films with much La or Zr, and only 0.4 to 0.6 of the four highest measured constants, those of Nb₂O₅, SrTa₂O₆, LaLuO₃ and a bismuth borate.", "electronic_dielectric_constant": 3.94, "static_dielectric_constant": 12.7, "mean_born_charges_e": {"Ge": 3.33, "In": 3.26, "O": -2.0}}, "run_times": ["r²SCAN+rVV10 relaxation, perturbation theory with a field and Allen–Feldman sums in our DFT code (103 atoms): 801 s on 16 vCPUs (AMD EPYC)."]}